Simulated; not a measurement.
{"formula": "Sm2Cu(SO4)2(TeO3)2", "space_group": "P-1", "property": "magnetic ground state among collinear orders", "method": {"name": "r²SCAN+U (U = 3 eV on Cu)", "program": "our DFT code", "known_error": "It can choose the wrong order, or give one to a crystal that really has none, and on three antiferromagnets of divalent Cu in our tests, r²SCAN with a U made the strongest coupling 1.3 to 1.9 times the measured one. Its competing phases and elements may have used one too. Put on one zero, their energies agreed within 0.13 meV per atom in nine of ten, but about one magnetic run in fifty ended in another state."}, "notes": ["The moments are spins alone, and a site's is that within a sphere whose radius is about 0.4 of its atom's shortest bond.", "A label such as O4 counts that element's sites, in the structure's order.", "The values with spin–orbit coupling rest on a further run, with no atom moved and the spins started along c. All the others leave it out. That run, and the one without it on the same k-points, are VASP's in r²SCAN+U, since our DFT code can't add it with our PAW files that hold 4f electrons in the core. VASP's hold them there too.", "Sm is calculated as trivalent, with its 4f electrons held in the core, so their moment and levels are left out. Its PAW file is pslibrary's, regenerated with an added f projector that was set by agreement with VASP.", "Sm's empty 4f level may really lie below the conduction band, and narrow the gap.", "VASP's runs for spin–orbit coupling didn't start from the ground state's filling of the orbitals, and with a U they may have ended in others.", "In our tests on ten oxides and oxychlorides of divalent Cu, the gap in r²SCAN with a U missed measured ones by 0.4 eV on average, and was from 1.0 too narrow to 0.4 too wide.", "The ground state's values with spin–orbit coupling are our DFT code's without it, plus the changes that VASP finds in r²SCAN+U, since our DFT code can't add it with our PAW files that hold 4f electrons in the core."], "caution": "Some of these results are doubtful; see the notes after them.", "values": {"magnetic_order_without_4f_moments": "antiferromagnetic", "kind_of_order_is_decided_in_this_method": true, "net_moment_without_4f_moments_μB_per_formula_unit": 0.0, "site_moments_without_4f_moments_μB": {"Cu": [0.72, -0.72], "O4": [0.06, -0.06], "O6": [0.05, -0.05]}, "with_spin_orbit": {"sizes_of_spin_moments_without_4f_moments_μB": {"Cu": 0.75}}, "without_it_on_the_same_k_points": {"sizes_of_spin_moments_without_4f_moments_μB": {"Cu": 0.75}}, "list_of_orders": [{"order": "the ground state's order (spins opposed in all of the Cu–Cu pairs at 5.21 Å, none at 7.94 Å and none at 8.24 Å)", "energy_meV_per_magnetic_atom": -1.9}, {"order": "spins opposed in all of the Cu–Cu pairs at 5.21 Å, all at 7.94 Å and all at 8.24 Å", "energy_meV_per_magnetic_atom": -1.9}, {"order": "spins opposed in all of the Cu–Cu pairs at 5.21 Å, all at 7.94 Å and none at 8.24 Å", "energy_meV_per_magnetic_atom": -1.8}, {"order": "spins opposed in all of the Cu–Cu pairs at 5.21 Å, none at 7.94 Å and all at 8.24 Å", "energy_meV_per_magnetic_atom": -1.8}, {"order": "parallel spins", "energy_meV_per_magnetic_atom": 0}]}, "structure": {"cell": {"a": 5.213, "b": 7.943, "c": 8.237, "alpha": 62.33, "beta": 74.12, "gamma": 85.5}, "sites": [["Sm", "2i", 0.0685, 0.2494, 0.5197], ["Cu", "1a", 0, 0, 0], ["Te", "2i", 0.4909, 0.7311, 0.1499], ["S", "2i", 0.2531, 0.7456, 0.754], ["O", "2i", 0.1355, 0.7476, 0.9354], ["O", "2i", 0.1456, 0.5839, 0.745], ["O", "2i", 0.1786, 0.9183, 0.5953], ["O", "2i", 0.2534, 0.9277, 0.1533], ["O", "2i", 0.2602, 0.5623, 0.3849], ["O", "2i", 0.272, 0.1856, 0.7617], ["O", "2i", 0.4542, 0.2602, 0.2809]], "relaxed_in": "r²SCAN+U (U = 3 eV on Cu)", "starting_structure": "a measured one from the Crystallography Open Database"}, "ground_state": {"method": "r²SCAN+U", "program": "our DFT code", "energy_above_hull_meV_per_atom": 0}, "notes_on_the_results": {"notes": ["By their coarse meshes of k-points, the list's energies can be several meV off.", "Spins are opposed in all of the Cu–Cu pairs at 5.21 Å. The spins form alternating (100) layers, 5.0 Å apart.", "This is the lowest state found from nine collinear starts. The list's distances and energies, per Cu, are from rougher runs with fewer k-points, on the structure relaxed from parallel spins. With the full k-points, and relaxed only where that promised a gain, this state lies 1.9 meV per Cu below parallel spins. Relaxing this order promised next to no gain, so its structure is the one to which the parallel start relaxed. The list leaves out further states, from 0.0 up.", "The electrons with a U may settle in several states, and this is the lowest that a search found in this cell."]}}